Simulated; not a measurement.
{"formula": "Mg14ZrSn", "space_group": "Amm2", "property": "optical response and colour of a metal", "method": {"name": "r²SCAN", "program": "dft", "known_error": "In our tests on 21 metals, its reflectance near 633 nm missed the measured one by 4 percentage points in the median, but by 19 to 28 in copper, TiN and AuAl₂, and in an earlier test by 38 in VN."}, "notes": ["The spectrum is that of independent particles, without local fields or spin–orbit coupling. The free electrons' damping isn't calculated, but taken as 0.1 eV. The transitions between bands are smeared by 0.1 eV, and their lifetimes, which would smooth peaks and dips, are left out.", "A reflectance is a flat surface's at normal incidence, and the colour is that of its mirror reflection in daylight. They and ε are means over polarisations. The film is free-standing and has that mean ε, and the sunlight is AM1.5G. The sphere is far smaller than the wavelength, and a value for a range is a mean over photon energy.", "The lowest plasmon is taken as the first energy at which ε₁ rises through zero with an ε₂ under 2, or under 5 if that zero is sharp. The strongest peak of energy loss can lie far higher. Over 8 eV ε₁ often grazes zero, so the plasmon can be many eV wide, and another zero could have counted. Its energy hasn't been tested against measurement."], "caution": "The crystal's structure or ground state is in some doubt; see the notes after the results.", "structure": {"cell": {"a": 10.335, "b": 6.223, "c": 11.123}, "sites": [["Mg", "2a", 0, 0, 0], ["Mg", "2a", 0, 0, 0.5004], ["Mg", "4c", 0.2488, 0, 0.1612], ["Mg", "4c", 0.2515, 0, 0.6632], ["Mg", "4d", 0, 0.2509, 0.2499], ["Mg", "4e", 0.5, 0.2475, 0.2503], ["Mg", "8f", 0.2489, 0.2455, 0.9131], ["Zr", "2b", 0.5, 0, 1.0013], ["Sn", "2b", 0.5, 0, 0.4982]], "relaxed_in": "r²SCAN", "starting_structure": "a calculated one from the Alexandria database"}, "values": {"unscreened_plasma_energy_of_free_electrons_eV": 4.07, "least_unscreened_plasma_energy_over_polarisations_eV": 3.51, "polarisation_of_plasmon_and_onset": "along b", "lowest_plasmon_eV": 11.76, "interband_onset_eV": null, "reflectance_percent": {"450 nm": 78, "550 nm": 76, "633 nm": 78, "650 nm": 78}, "permittivity_at_633_nm": {"ε1": -23, "ε2": 20}, "interband_ε2": {"0.5 eV": 157, "0.75 eV": 88, "1 eV": 58, "1.25 eV": 45, "1.5 eV": 33, "2 eV": 19, "3 eV": 7.3, "5 eV": 1.6}, "plasmonic_quality_−ε1/ε2_at_633_nm": 1.1, "colour_CIELAB": {"L*": 90, "a*": 1, "b*": 0, "C*": 1}, "sunlight_absorbed_by_an_opaque_piece_percent": 21, "daylight_through_a_10_nm_film_percent": 20, "width_of_hyperbolic_range_eV": 0.0, "absorption_of_a_small_sphere_in_water_um2_per_um3": {"400 to 700 nm": 10, "700 to 1350 nm": 2.5}, "mean_interband_ε2_from_800_to_2500_nm": 69}, "ground_state": {"method": "r²SCAN", "program": "dft", "energy_above_hull_meV_per_atom": 55, "magnetic_order": "none"}, "notes_on_the_results": {"notes": ["The free electrons' plasma energy is 4.07 eV (3.5 along a, 4.4 along b and 4.2 along c). The plasmon is given for light polarised along b, where the crystal conducts best. With the transitions between bands, the lowest plasmon lies at 11.76 eV, where that polarisation's ε₁ rises through zero and ε₂, with the free electrons' part, is 0.11.", "For light polarised along b, the ε₂ of the transitions between bands is already over 1 at 0.3 eV, the lowest energy that is looked at, so no onset is given. A clear window, in which it stays under 1 just above the plasmon, is looked for only where the plasmon lies under 5 eV.", "At 633 nm, depending on the polarisation, it reflects 80% along a, 76% along b and 77% along c, a contrast of 4 points.", "The absorption of a small sphere of it in water has no strong, clear peak between 0.5 and 5 eV, but rises to 217 μm² per μm³ by 5 eV. The sphere's plasmon needs ε₁ near −3.5 and a small ε₂.", "The remaining notes are on the crystal's structure and ground state.", "Learned potentials relaxed some other structures of this formula and put them higher, and DFT didn't calculate them, so one may still be lower."]}, "run_times": {"this_property": ["r²SCAN single point with independent-particle optics (16 atoms, 180 k-points, 90-point k-mesh for the optics, 193 bands, k·p interpolation between the k-points): 49 s on 16 vCPUs (AMD EPYC)."]}}